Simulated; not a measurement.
{"formula": "BiInTeS2", "space_group": "P2_1/m", "property": "band gap", "method": {"name": "HSE06, without phonons or spin–orbit coupling, but for the values that name the coupling", "program": "dft", "known_error": "In our tests on 56 compounds of Tl, Pb or Bi, HSE06 without spin–orbit coupling missed the measured gap by 0.5 eV on average, and was usually too wide."}, "notes": ["HSE06's band edges were sought on its k-mesh, at points where the ground state's bands lie at or near their edges, and where its own levels pointed to a narrower gap. So a place that symmetry doesn't fix is usually taken from those bands, and is only rough.", "The change that spin–orbit coupling makes to the gap is from HSE06 made self-consistent with it.", "In our tests on 16 gaps under 4 eV, HSE06 with the coupling was 0.2 eV narrower than measured on average, and it can be 1 eV narrower in an ionic crystal.", "Coordinates of k are in the reciprocal axes of the conventional cell."], "values": {"band_gap_eV": 1.61, "gap_type": "indirect", "valence_top_at": "near k = (0, 0.4, 0)", "conduction_bottom_at": "near k = (0.19, 0, 0.03)", "least_direct_gap_eV": 1.88, "least_direct_gap_at": "near k = (0.27, 0, 0.13)", "band_gap_with_spin_orbit_eV": 1.46, "least_direct_gap_with_spin_orbit_eV": 1.55}, "structure": {"cell": {"a": 6.748, "b": 5.321, "c": 7.947, "beta": 96.66}, "sites": [["Bi", "2e", 0.2416, 0.25, 0.4084], ["In", "2e", 0.1172, 0.25, 0.8619], ["Te", "2e", 0.4946, 0.25, 0.7628], ["S", "2e", 0.9015, 0.25, 0.5711], ["S", "2e", 0.9453, 0.25, 0.1215]], "relaxed_in": "r²SCAN+rVV10", "starting_structure": "a calculated one from the Alexandria database"}, "ground_state": {"method": "r²SCAN+rVV10", "program": "dft", "energy_above_hull_meV_per_atom": 110, "band_gap_eV": 1.27, "band_gap_with_spin_orbit_eV": 1.15, "magnetic_order": "none"}, "run_times": {"this_property": ["HSE06 single point with band energies, 2 runs (10 atoms): 14 s (18 k-points, bands at 5 k-points) and 32 s (75 k-points, bands at 12 k-points) on 16 vCPUs (AMD EPYC).", "HSE06+SOC single point with band energies (10 atoms, 18 k-points, bands at 5 k-points): 87 s on 16 vCPUs (AMD EPYC).", "Together these used 35 vCPU-minutes."]}}